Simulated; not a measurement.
{"formula": "Lu2FeGa8", "space_group": "P4/mmm", "property": "magnetic ground state among collinear orders", "method": {"name": "r²SCAN", "program": "dft", "known_error": "On metals of V to Ni other than oxides and halides in our tests, it told rightly whether a magnet has a net moment or is an antiferromagnet in 82 of 96, made strong magnets' net moments 14% too large on average, and gave moments to 13 of 22 that have no magnetic order. Its competing phases and elements may have used one too. Put on one zero, their energies agreed within 0.13 meV per atom in nine of ten, but about one magnetic run in fifty ended in another state."}, "notes": ["The moments are spins alone, and a site's is that within a sphere whose radius is about 0.4 of its atom's shortest bond.", "r²SCAN puts the magnetic metals Cr, Fe and Co too low in energy beside many of their compounds, so one that has been made can seem unstable, most of all where that element is among its competing phases.", "r²SCAN can give a metal moments that are too large, or that the real one lacks, and can choose the wrong order."], "structure": {"cell": {"a": 4.161, "c": 10.928}, "sites": [["Lu", "2g", 0, 0, 0.3088], ["Fe", "1a", 0, 0, 0], ["Ga", "2e", 0, 0.5, 0.5], ["Ga", "2h", 0.5, 0.5, 0.307], ["Ga", "4i", 0, 0.5, 0.1196]], "relaxed_in": "r²SCAN", "starting_structure": "a calculated one from the Materials Project"}, "values": {"magnetic_order": "antiferromagnetic", "kind_of_order_is_decided_in_this_method": true, "net_moment_μB_per_formula_unit": 0.0, "site_moments_μB": {"Fe": [1.95, -1.95]}}, "ground_state": {"method": "r²SCAN", "program": "dft", "energy_above_hull_meV_per_atom": 4}, "notes_on_the_results": {"notes": ["Spins are opposed in all of the Fe–Fe pairs at 4.16 Å and in none at 5.88 Å. The spins form alternating (111) layers, 2.8 Å apart.", "This is the lowest state found from five collinear starts. With the two compared states relaxed and with the full k-points, this state lies 171 meV per Fe below parallel spins."]}}